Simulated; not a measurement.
{"formula": "Mg2Cr3VS8", "space_group": "R-3m", "property": "magnetic ground state among collinear orders", "method": {"name": "r²SCAN", "program": "dft", "known_error": "On insulators without a U in our tests, it told rightly whether a magnet has a net moment or is an antiferromagnet in 124 of 135, missed measured ordered moments by 0.4 μB on average, and gave an order to 9 of 22 that really have none. Its competing phases and elements may have used one too. Put on one zero, their energies agreed within 0.13 meV per atom in nine of ten, but about one magnetic run in fifty ended in another state."}, "notes": ["The moments are spins alone, and a site's is that within a sphere whose radius is about 0.4 of its atom's shortest bond.", "A label such as S1 counts that element's sites, in the structure's order."], "caution": "Some of these results are doubtful; see the notes after them.", "values": {"magnetic_order": "ferromagnetic", "kind_of_order_is_decided_in_this_method": false, "net_moment_μB_per_formula_unit": 11.0, "magnetisation_T": 0.48, "site_moments_μB": {"Cr": 2.81, "V": 1.76, "S1": -0.07, "S2": -0.06}, "list_of_orders_from_another_structure_or_filling": [{"order": "spins opposed in 1/6 of the Cr–V pairs at 3.60 Å and half of the Cr–Cr pairs at 6.24 Å", "energy_meV_per_magnetic_atom": -15.3}, {"order": "spins opposed in 1/3 of the Cr–V pairs at 3.60 Å and 1/3 of the Cr–Cr pairs at 6.24 Å", "energy_meV_per_magnetic_atom": -2.0}, {"order": "spins opposed in 1/3 of the Cr–V pairs at 3.60 Å and 2/3 of the Cr–Cr pairs at 6.24 Å", "energy_meV_per_magnetic_atom": -0.5}, {"order": "parallel spins", "energy_meV_per_magnetic_atom": 0}, {"order": "Cr opposed to V (spins opposed in all of the Cr–V pairs at 3.60 Å and none of the Cr–Cr pairs at 6.24 Å)", "energy_meV_per_magnetic_atom": 26}]}, "structure": {"cell": {"a": 7.219, "c": 17.659}, "sites": [["Mg", "6c", 0, 0, 0.3754], ["Cr", "9d", 0.5, 0, 0.5], ["V", "3a", 0, 0, 0], ["S", "6c", 0, 0, 0.2375], ["S", "18h", 0.1509, 0.8491, 0.0883]], "relaxed_in": "r²SCAN", "starting_structure": "a calculated one from the Materials Project"}, "ground_state": {"method": "r²SCAN", "program": "dft", "energy_above_hull_meV_per_atom": 19}, "notes_on_the_results": {"notes": ["By their coarse meshes of k-points, the list's energies can be several meV off.", "The runs in the list of orders had another structure, spin state or filling of the orbitals than the ground state, so their energies don't measure the coupling of its spins.", "The magnetic order is undecided, since an order that lay near or below parallel spins in rougher runs has no final run on this structure. The values are for the lowest that has one.", "This is the lowest state found from ten collinear starts. The list's distances and energies, per Cr or V atom, are from rougher runs with fewer k-points, on the structure to which parallel spins first relaxed. With the two compared states relaxed and with the full k-points, the best other state lies 7.3 meV per Cr or V atom higher. The list leaves out further states, from 0.0 up. In the list, the states at 0 and +26 are metals.", "Parallel spins gain 26 meV per Cr or V atom by a distortion that changes the crystal's symmetry, to which an opposed order led.", "A distortion to a lower symmetry strains the crystal by up to 0.6% and shifts atoms by up to 0.02 Å, which is averaged out in the structure that is given.", "Another order, which lay 2.0 meV per Cr or V atom below parallel spins in the rougher runs, has no final run on this state's structure. So their lead may be smaller.", "Without a U, the gap in r²SCAN of a compound with moments on an open d shell can be several times too narrow."]}}